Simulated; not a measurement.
{"material": "amorphous Ga₀.₇Al₀.₃O₁.₀₉N₀.₂₇ on GaN", "family": "amorphous insulators on GaN and silicon carbide", "design": {"channel": "GaN", "host": "Ga", "guest": "Al", "share": 0.3, "nitrogen": 0.2}, "what": "band alignment of amorphous Ga₀.₇Al₀.₃O₁.₀₉N₀.₂₇ on GaN(0001)", "method": "The line-up is the mean of 10 stacks in r²SCAN, and the insulator's edges are the median of 6 vibrating cells in dielectric-dependent PBE0. All were quenched with the learned potential PET-MAD. The channel's edges are HSE06's, with spin–orbit coupling. The code is our DFT code, but for the channel's lattice and spin–orbit shift and the permittivity, which are VASP's. The interfaces are abrupt, with no interlayer. A stack has a gap if r²SCAN gives it over 0.3 eV at its one k-point. The others are averaged in, and the barriers are unsound if they are the majority. The optical permittivity is from r²SCAN in VASP.", "check_against_measurements": {"summary": "Barriers for holes were compared with 18 photoemission values from three groups, mostly of simple oxides on GaN. A change of insulator within one group's values was 0.63 eV off, against 1.03 eV for predicting no change, but among the metal oxides alone it was hardly better than predicting no change. Barriers for electrons failed the same check (1.6 eV off, no better than no change), and oxynitrides, the interface's own dipole and the other properties are unchecked.", "properties": {"barrier for holes": {"bar": "missed, with an error in a change of 0.63 eV, where 0.5 was allowed and predicting no change gives 1.03", "least_change_taken_as_resolved": "0.65 eV"}}, "failed": {"barrier for electrons": "an error in a change of 1.63 eV, against a bar of 0.50 and 1.60 for predicting no change"}}, "known_limit": "Against 12 measured cases on GaN and SiC, ten of this method's conduction edges were within about 0.8 eV, as often high as low. MgO's was about 3 eV too low, and that of an oxide of Al and Ti 1.5 eV too high. So a change in the barrier for electrons between insulators was no better than predicting none.", "caveats": ["By our own rule, a cell is partly crystallised if its cations' strongest Bragg peak is over half a perfect crystal's. Glassy ones have 0.15 to 0.4 of it, and some lie between.", "The hybrid's gaps of these glasses can miss those of real films by about 2 eV either way. Silica's is 9.9 eV against a measured 8.9 (Afanas'ev and Stesmans, 2000), and MgO's barriers on GaN are 2.3 eV for holes and 0.1 for electrons, against a measured 1.2 and 2.8 (Supardan and colleagues, 2019)."], "against_photoemission": "This very pair wasn't compared. In the check's Ga₂O₃ on GaN, the insulator's conduction edge over the channel's valence edge is 0.38 eV below one group's measured value, and the barrier for holes is within 0.1 eV of one group's measured value. Nitrogen moves the valence edge, and this design may miss by another amount.", "percent_of_stacks_with_a_gap": 100.0, "channel_gap_ev": 3.154, "values": {"electron_barrier_ev": 0.622, "hole_barrier_ev": 0.565, "insulator_gap_ev": 4.34, "density_g_cm3": 4.457, "optical_permittivity": 3.575}, "standard_errors_of_sampling": {"electron_barrier_ev": 0.086, "hole_barrier_ev": 0.098, "insulator_gap_ev": 0.049, "density_g_cm3": 0.058, "optical_permittivity": 0.037}, "partly_crystallised_but_counted_with_the_rest": {"stacks": "0 of 10", "cells_of_the_glass": "0 of 6"}, "definitions": "The barrier for holes is the channel's valence edge less the insulator's, and that for electrons is the insulator's conduction edge less the channel's. By our own rule, the glass's valence edge passes over one filled level for every 20 anions, which in oxides usually puts it 0.2 to 0.7 eV under the highest, and with nitrogen can put it further. Its conduction edge passes over up to as many empty levels that are spread over fewer than ten atoms.", "run_times": ["r²SCAN and HSE06 on the channel's crystal in our DFT code (4 atoms): 11 s on 16 vCPUs (Intel Xeon).", "melt, quench and vibrations of the glass with PET-MAD, 6 runs (125 atoms): 2,813 to 3,602 s each on 4 vCPUs (AMD EPYC).", "r²SCAN relaxation of the glass in our DFT code, 6 runs (125 atoms): 126 to 528 s each on 16 vCPUs (AMD EPYC, Intel Xeon).", "levels of the glass in our DFT code, once with HSE06 and twice with dielectric-dependent PBE0, 6 runs (125 atoms): 304 to 1,065 s each on 16 vCPUs (AMD EPYC, Intel Xeon).", "melt and quench of the insulator on the channel with PET-MAD, 10 runs (311 atoms): 1,189 to 2,128 s each on 16 vCPUs (AMD EPYC).", "r²SCAN relaxation of the stack in our DFT code, 10 runs (401 atoms): 389 to 1,259 s each on 16 vCPUs (AMD EPYC, Intel Xeon)."]}